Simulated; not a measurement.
{"formula": "Ba4B2ON4", "space_group": "Cmce", "property": "point defect", "of": {"defect": "Co on Ba's site", "site": ["Ba", "8f", 0, 0.1936, 0.3065]}, "method": {"name": "HSE06 supercell at one k-point, with the atoms held where r²SCAN left them after a search in PBEsol, and corrected for its size", "program": "VASP 6.6.1, with our DFT code for the band gap and the permittivities, and pydefect 0.10.1 for the correction", "known_error": "Twelve levels of V to Ni in five semiconductors, none an oxide or halide, lay 0.2 eV too near the valence band on average and up to 0.75."}, "notes": ["The remaining notes are on the crystal's structure and ground state.", "The gap in r²SCAN is typically 20 to 30% too narrow, by our tests."], "caution": "Some of these results are doubtful; see the notes after them.", "structure": {"cell": {"a": 15.813, "b": 7.295, "c": 7.323}, "sites": [["Ba", "8d", 0.1741, 0, 0], ["Ba", "8f", 0, 0.1936, 0.3065], ["B", "8d", 0.3623, 0, 0], ["O", "4a", 0, 0, 0], ["N", "16g", 0.1342, 0.13, 0.6289]], "relaxed_in": "r²SCAN", "starting_structure": "a measured one from the Crystallography Open Database"}, "values": {"stable_charges": null, "transition_levels": null}, "ground_state": {"method": "r²SCAN", "program": "our DFT code", "energy_above_hull_meV_per_atom": 0, "magnetic_order": "none"}, "notes_on_the_results": {"notes": ["Charges from +3 to −3 were calculated, in a supercell of 66 atoms whose images lie 10.3 Å apart. There, at one mean-value k-point, away from Γ, VASP relaxed 41 defect structures with PBEsol, and then, with r²SCAN, the best at each charge that the defect held. A relaxation stops, often at its first step in the second functional, once it is predicted to gain under 4 meV more in the first or 8 meV in the second, and that gain is counted. One that runs out of steps may have up to 50 meV left. The size correction (after Kumagai and Oba) uses a static permittivity of 16.3 to 18.0 by axis. Of two sites it is on the one that is lowest at a charge of +1, by 0.81 eV in PBEsol. Its other charges were started only there, and on another site its levels may differ.", "VASP then ran HSE06 on seven of the defect's structures and on the perfect cell, with the atoms held. Those are the states that were stable in r²SCAN or might become so, with any other spin that lay lowest in PBEsol but that neither of the two could hold, and the hybrid hasn't tested any other charge. The valence-band top is the perfect cell's highest level, moved by r²SCAN's step from its k-point to the true top, and the gap of 4.0 eV is HSE06's by our DFT code.", "Its levels in HSE06 aren't settled, since not every run finished soundly.", "Counting from the valence-band top, the study from r²SCAN's energies, in the same gap, has (+2/+1) at 0.33 eV; (+1/0) at 1.40 eV; (0/−1) at 2.29 eV; (−1/−2) at 3.13 eV; (−2/−3) at 3.95 eV.", "These further numbers aren't settled. By HSE06's own states, at +2, +1, 0, −1, −2 and −3, (+1/0) lies 1.04 eV above the valence-band top, (0/−1) lies 1.53 eV below the conduction-band bottom and (−1/−2) lies 0.59 eV below the conduction-band bottom."]}, "run_times": {"this_property": ["Our DFT code, r²SCAN single point (22 atoms, 36 k-points): 8 s on 4 vCPUs (AMD EPYC).", "Our DFT code, HSE06 single point with band energies, 2 runs (22 atoms, 3×3×3 k-mesh): 55 s (bands at 1 k-point) and 2.9 min (bands at 2 k-points) on 16 vCPUs.", "Our DFT code, r²SCAN single point with band energies (22 atoms, 48 k-points, bands at 4 k-points): 15 s on 4 vCPUs (AMD EPYC).", "Our DFT code, r²SCAN DFPT Γ-point phonons, permittivity and Born charges with their ground state (22 atoms, 36 k-points, further k-points of its own for the field's response): 55 s on 16 vCPUs (AMD EPYC).", "pydefect, finite-size charge corrections, 50 runs: 2 to 4 s each on 4 vCPUs, summing to 2.1 min.", "Its runs, timed or not, include those on the perfect crystal, and the semilocal search for the defect's structures."]}}